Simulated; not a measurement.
{"formula": "AgUF6", "space_group": "P4_2/mcm", "property": "band gap", "method": {"name": "HSE06, without phonons or spin–orbit coupling", "program": "dft", "known_error": "We have no test on such magnets, and in our tests on four magnetic dioxides of actinides HSE06 missed the measured gap by 0.3 eV on average."}, "notes": ["Spin–orbit coupling, which is left out, splits a partly filled f shell, and may change this gap markedly.", "The remaining notes are on the crystal's structure and ground state.", "The ground state's moments on uranium are the spins alone, without the orbital moments that spin–orbit coupling brings. The real moments on uranium, and their order, may be quite different, or they may vanish.", "r²SCAN+U can choose the wrong magnetic order, or give one to a crystal that really has none."], "caution": "The crystal's structure or ground state is in some doubt; see the notes after the results.", "structure": {"cell": {"a": 5.303, "c": 9.08}, "sites": [["Ag", "2b", 0, 0, 0.25], ["U", "2c", 0.5, 0.5, 0], ["F", "4i", 0.222, 0.222, 0], ["F", "8o", 0.2956, 0.2956, 0.3436]], "relaxed_in": "r²SCAN+U (U = 1 eV on uranium)", "starting_structure": "a calculated one from the Materials Project"}, "values": {"band_gap_eV": 3.75, "gap_type": "direct", "valence_top_at": "Γ", "conduction_bottom_at": "Γ", "least_direct_gap_eV": 3.75, "band_gap_with_spin_orbit_eV": null, "sizes_of_the_largest_moments_within_atomic_spheres_μB": {"U": 0.87}}, "ground_state": {"method": "r²SCAN+U", "program": "dft", "energy_above_hull_meV_per_atom": 0, "band_gap_eV": 2.44, "band_gap_with_spin_orbit_eV": 2.15, "magnetic_order": "antiferromagnetic", "kind_of_order_is_decided_in_this_method": false}, "notes_on_the_results": {"notes": ["HSE06 with spin–orbit coupling isn't set up here for magnets. The change that the coupling makes in r²SCAN+U would leave a gap of 3.46 eV, but what it does to this partly filled shell there needn't hold in HSE06.", "The remaining notes are on the crystal's structure and ground state.", "The magnetic order is undecided, since the lowest states are too close to rank with confidence.", "The gap depends on the order: in r²SCAN+U and on the same k-points, another state, with a net moment of 1.0 μB per formula unit, has a gap that is 0.12 eV narrower."]}, "run_times": {"this_property": ["HSE06 single point, 2 runs (16 atoms, 32 k-points, spin-polarised): 53 to 70 s each on 16 vCPUs.", "PBEsol+U single point, 2 runs (16 atoms, 18 k-points, spin-polarised): 8 to 14 s each on 4 vCPUs.", "PBEsol+U search for the lowest filling of the orbitals (16 atoms, 18 k-points, spin-polarised, light settings): 54 s on 4 vCPUs (Intel Xeon Platinum 8259CL).", "Together these used 38 vCPU-minutes."]}}